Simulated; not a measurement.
{"subject": "α-Ga₂O₃ with Sn on 6.25% of the Ga sites (2.6×10²¹ cm⁻³)", "series": ["Dopants on 6.25% of the Ga sites of α-Ga₂O₃ (2.6×10²¹ cm⁻³)", "Sn on Ga in α-Ga₂O₃"], "host": {"name": "α-Ga₂O₃", "space_group": "R-3c", "conventional_vectors_ang": {"a": [4.986, 0.0, 0.0], "b": [-2.493, 4.318, 0.0], "c": [0.0, 0.0, 13.444]}, "about": "Its lattice was relaxed beforehand in our DFT code, with r²SCAN.", "conduction_edge_at": "Γ", "valence_edge_at": "0.45 of the way from Γ to X"}, "cell": {"about": "One neutral dopant in a periodic cell with the undoped lattice, so the dopants form an ordered array, all of them substitutional, with no pairs, clusters or compensating defects. It doesn't show whether so much can be dissolved, or how much of it would be active in a real sample. In particular, one neutral dopant can't form a negative DX centre by taking another's electron.", "formula": "Ga15O24Sn", "nearest_dopants_apart_ang": 7.3, "vectors_ang": [[0.0, -5.757, -4.481], [-4.986, -2.878, 4.481], [-4.986, 2.878, -4.481]]}, "structure": {"method": "r²SCAN in VASP 6.6.1 (our patched build), on a k-mesh of 4×4×4, shifted off Γ, with our own optimiser. PBEsol first relaxed 6 starts with no symmetry in a cell of 80 atoms: the dopant on its site, with its neighbours moved out or in, with a bond broken in either of two ways, and shaken. r²SCAN then relaxed the lowest few there, each with the symmetry that it nearly had, and the best once more with no symmetry and a bond stretched. The lowest, and up to three others that might be lower at this concentration, were then relaxed in this cell. A form with less symmetry is taken only if it's lower by about 0.03 eV. In r²SCAN, a dopant whose valence differs from the replaced atom's began with a moment, and unless one is given lost it, or was lower without it. A hybrid's own relaxation, which wasn't run, might trap a carrier that this leaves free.", "site": "Ga site, beside 6 O", "point_group": "3", "keeps_the_site's_symmetry": true, "dopant's_move_ang": 0.03, "bonds_ang": ["O 2.019", "O 2.019", "O 2.019", "O 2.131", "O 2.131", "O 2.131"], "the_replaced_atom's_bonds_ang": ["O 1.927", "O 1.927", "O 1.927", "O 2.071", "O 2.071", "O 2.071"], "atoms_near_the_dopant_ang": ["Sn 0.000 0.000 0.000", "O -1.840 0.122 -0.822", "O 0.814 -1.655 -0.822", "O 1.026 1.532 -0.822", "O -0.737 -1.353 1.472", "O 1.540 0.038 1.472", "O -0.803 1.315 1.472", "Ga 0.000 0.000 2.940", "Ga 0.003 -2.948 0.629", "Ga 2.552 1.477 0.629", "Ga -2.555 1.472 0.629", "O -1.505 -2.872 -0.786", "O 3.239 0.133 -0.786", "O -1.735 2.739 -0.786", "Ga -2.521 -1.474 -1.647", "Ga 2.537 -1.447 -1.647", "Ga -0.016 2.920 -1.647", "O 1.735 -0.126 -3.027", "O -0.758 1.566 -3.027", "O -0.977 -1.440 -3.027", "Ga 2.494 1.450 -2.224", "Ga -2.503 1.435 -2.224", "Ga 0.009 -2.885 -2.224"]}, "lattice_strain": {"method": "r²SCAN in VASP 6.6.1 (our patched build): the doped cell's stress, less the undoped cell's and corrected for the plane waves' cutoff and the forces left on its atoms, over the host's stiffness. This is the strain that would free the cell, to first order, averaged over the dopant's orientations. It includes the free carriers' own effect. The bands below are at the undoped lattice, and the gap's further change is the undoped host's under this strain, in r²SCAN.", "known_error": "Against measured lattices, for 17 dopants in Si, Ge, diamond, GaAs, GaSb and two oxides, the median error in the strain over the dopants' density was 0.25 Å³, or 9%, with every sign right, which passed our check. In those oxides, Nb's in SrTiO₃ was 1% too large, and Sn's in In₂O₃ 37% too small. It has no layered host.", "mean_linear_strain_percent": 1.05, "by_axis_percent": {"across c": 1.132, "along c": 0.886}, "linear_strain_over_the_dopants'_density_ang3": 4.05, "gap's_further_change_eV": -0.356}, "bands": {"method": "Each method is a self-consistent run in VASP 6.6.1 (our patched build) on the structure above, with a Gaussian smearing of 0.08 eV and no spin–orbit coupling. Our own script unfolds its orbitals by projecting them on the host's Bloch states. A doped cell's band edge is where most of the weight of the host's edge state has gone, so the dopant's own states may lie in the gap beyond it. Where the dopant splits degenerate states, an edge or valley is the mean of those that fold onto one k-point of the cell. Changes are from the same cell with no dopant, and an edge's own shift is against the mean potential at the cores of the host's atoms beyond the dopant's neighbours. A share on an atom is that of the weight within all the atoms' spheres. Carriers count as free where over half of their orbital (or 35%, if that gives a whole number of them) lies on the host's few states nearest the edge, or nearly all on its nearest dozen, and the edge itself holds some. Two filled orbitals that share one such state evenly count as one. The plane waves reach 430 eV, with the PAW files Ga_d_GW, O_GW and Sn_d. The undoped host's Fermi surface for that many carriers comes from fine k-meshes of its primitive cell, in the same method, at 0 K, and gives the rigid bands' values. The unfolded band's shift and slope at one pair of k-points then give the values with the dopant, and those with the same carriers in a uniform background in its place. Those points lie away from the array's Bragg planes, on HSE06's surface for the nearest of 0.5, 1, 2 or 3 carriers in the cell. An ordered array also slows an orbital just by mixing in the host's states that it folds nearby, as a random alloy wouldn't. So the slope is divided by that which the same mixture of up to 14 of the nearest would have in the rigid bands. The Fermi level and the edges keep the array's repulsion between those states, except among nearly level ones, whose mean is taken. The optical mass is ne²/ε₀ωp², with ωp unscreened, so a measured plasma edge lies lower by about √ε∞. It has no enhancement by phonons. None of these functionals has the carriers' dynamical screening, which narrows a real doped crystal's gap, and only the hybrid has part of their exchange. The array folds host states near the conduction edge onto each other, and the dopant's self-consistent potential mixes them. The scattering potential is the root-mean-square matrix element between those that first become nearly level, about 1.91 eV from the edge and 0.86 Å⁻¹ apart, times the cell's volume. Where a second band is nearly level at the same wavevector, the mean includes the element with it too, which may be zero by symmetry. In the Born approximation the rate of scattering between them goes as its square. It isn't a mobility, and says nothing of scattering between other states. It's left out where the dopant mixes them strongly with further levels.", "known_error": "The masses missed our check against measured plasma energies: for 10 pairs of host and dopant, HSE06's median error was 32%, and the meta-GGAs' 19 to 34%. In HSE06, Mo in In₂O₃ got no mass, and counts as a miss. P in Ge was within 1%, Sn in In₂O₃ about 10% too light, C in GaAs 45% too heavy, and Nb in SrTiO₃ 65% too light. Two labs' masses for Al in ZnO themselves differ by a factor of 1.8. The rise of the absorption edge, or of the Fermi level over the valence edge, missed our check: for 10 donors in oxides and GaN, HSE06's was always above the measured one, by a median of 0.24 eV, or 82%, and the meta-GGAs' by 0.23 to 0.29 eV. It had the right order in 39 of the 41 pairs of one lab's samples that differ by over 0.05 eV. The gap's narrowing by carriers missed our check: for Si in β-Ga₂O₃ and Zn in GaAs, HSE06 gave only about 12% of that inferred from measurements, and the meta-GGAs about 5%. In our tests on F in ZnO and Al in Si, a cutoff of 620 eV with finer grids moved the meta-GGAs' change of gap, Fermi level and mass by at most 1%. For Al in 54 atoms of Si, a finer k-mesh moved HSE06's by 3%, 1% and under 1%. The array's shape matters. For 147 dopants in two shapes of cell, scaled to one concentration, r²SCAN's change of gap differed by a median of 0.012 eV (28% of it), and for one in ten by over 0.04 eV, or more than its own size. Between two shapes of cell, for 120 donors and acceptors in r²SCAN, the dopant's effect on the Fermi level differed by a median of 0.006 eV (2% of its depth), and for one in ten by over 0.04 eV (9%). Its effect on the mass differed by under 4% of the mass for nine in ten.", "HSE06, a screened hybrid": {"k_mesh": "3×3×3, through Γ", "spin": "It was run without spin.", "outcome": "Each dopant gives 1 free electron to the host's conduction band, or 2.6×10²¹ cm⁻³.", "undoped_gap_eV": 4.616, "gap_change_eV": -0.355, "conduction_edge": {"shift_eV": -0.461, "weight_kept_percent": 97, "on_the_dopant_percent": 8.7}, "valence_edge": {"shift_eV": -0.106, "weight_kept_percent": 98, "on_the_dopant_percent": 0.3}, "free_electrons": {"with_the_dopant": {"fermi_level_above_the_conduction_edge_eV": 1.791, "fermi_level_above_the_valence_edge_eV": 6.052, "optical_mass_in_electron_masses": 0.504, "unscreened_plasma_energy_eV": 2.66}, "undoped_in_a_uniform_background": {"gap_change_eV": -0.249, "fermi_level_above_the_conduction_edge_eV": 1.926, "optical_mass_in_electron_masses": 0.491, "unscreened_plasma_energy_eV": 2.7}, "undoped_with_rigid_bands": {"fermi_level_above_the_conduction_edge_eV": 1.841, "optical_mass_in_electron_masses": 0.512, "optical_mass_by_axis": {"across c": 0.501, "along c": 0.538}, "unscreened_plasma_energy_eV": 2.64, "states_at_the_fermi_level_per_eV_cm3": 2.9e+21}}, "band_at_the_fermi_surface": {"slope_over_the_undoped_band's": 1.02, "with_only_the_seven_nearest_put_down_to_the_array": 0.94, "with_the_array's_own_slowing": 0.84, "weight_kept_percent": 79, "on_the_dopant_percent": 18.0, "mostly_in_its_shell": "s", "on_the_replaced_atom_when_undoped_percent": 3.2}, "scattering_potential_for_electrons_eV_ang3": 110.0}, "r²SCAN, a meta-GGA": {"k_mesh": "6×6×6, shifted off Γ", "spin": "It was run without spin.", "outcome": "Each dopant gives 1 free electron to the host's conduction band, or 2.6×10²¹ cm⁻³.", "undoped_gap_eV": 3.513, "gap_change_eV": -0.13, "conduction_edge": {"shift_eV": -0.232, "weight_kept_percent": 98, "on_the_dopant_percent": 7.4}, "valence_edge": {"shift_eV": -0.102, "weight_kept_percent": 97, "on_the_dopant_percent": 0.3}, "free_electrons": {"with_the_dopant": {"fermi_level_above_the_conduction_edge_eV": 1.704, "fermi_level_above_the_valence_edge_eV": 5.088, "optical_mass_in_electron_masses": 0.554, "unscreened_plasma_energy_eV": 2.54}, "undoped_in_a_uniform_background": {"gap_change_eV": -0.038, "fermi_level_above_the_conduction_edge_eV": 1.813, "optical_mass_in_electron_masses": 0.536, "unscreened_plasma_energy_eV": 2.58}, "undoped_with_rigid_bands": {"fermi_level_above_the_conduction_edge_eV": 1.804, "optical_mass_in_electron_masses": 0.537, "optical_mass_by_axis": {"across c": 0.525, "along c": 0.562}, "unscreened_plasma_energy_eV": 2.58, "states_at_the_fermi_level_per_eV_cm3": 3e+21}, "rigid_bands'_change_with_spin_orbit_coupling": {"fermi_level's_depth_eV": 0.0, "optical_mass_percent": 0}}, "band_at_the_fermi_surface": {"slope_over_the_undoped_band's": 0.97, "with_only_the_seven_nearest_put_down_to_the_array": 0.91, "with_the_array's_own_slowing": 0.83, "weight_kept_percent": 81, "on_the_dopant_percent": 16.0, "mostly_in_its_shell": "s", "on_the_replaced_atom_when_undoped_percent": 3.2}, "scattering_potential_for_electrons_eV_ang3": 88.0}, "TASK, a meta-GGA made for band gaps": {"k_mesh": "6×6×6, shifted off Γ", "spin": "It was run without spin.", "outcome": "Each dopant gives 1 free electron to the host's conduction band, or 2.6×10²¹ cm⁻³.", "undoped_gap_eV": 4.581, "gap_change_eV": -0.211, "conduction_edge": {"shift_eV": -0.309, "weight_kept_percent": 96, "on_the_dopant_percent": 8.6}, "valence_edge": {"shift_eV": -0.098, "weight_kept_percent": 98, "on_the_dopant_percent": 0.3}, "free_electrons": {"with_the_dopant": {"fermi_level_above_the_conduction_edge_eV": 1.565, "fermi_level_above_the_valence_edge_eV": 5.936, "optical_mass_in_electron_masses": 0.565, "unscreened_plasma_energy_eV": 2.52}, "undoped_in_a_uniform_background": {"gap_change_eV": -0.072, "fermi_level_above_the_conduction_edge_eV": 1.74, "optical_mass_in_electron_masses": 0.536, "unscreened_plasma_energy_eV": 2.58}, "undoped_with_rigid_bands": {"fermi_level_above_the_conduction_edge_eV": 1.726, "optical_mass_in_electron_masses": 0.539, "optical_mass_by_axis": {"across c": 0.526, "along c": 0.567}, "unscreened_plasma_energy_eV": 2.58, "states_at_the_fermi_level_per_eV_cm3": 3.1e+21}}, "band_at_the_fermi_surface": {"slope_over_the_undoped_band's": 0.95, "with_only_the_seven_nearest_put_down_to_the_array": 0.85, "with_the_array's_own_slowing": 0.72, "weight_kept_percent": 71, "on_the_dopant_percent": 21.0, "mostly_in_its_shell": "s", "on_the_replaced_atom_when_undoped_percent": 3.3}, "scattering_potential_for_electrons_eV_ang3": 110.0}, "LAK, a meta-GGA made for gaps and bonding": {"k_mesh": "6×6×6, shifted off Γ", "spin": "It was run without spin.", "outcome": "Each dopant gives 1 free electron to the host's conduction band, or 2.6×10²¹ cm⁻³.", "undoped_gap_eV": 3.833, "gap_change_eV": -0.116, "conduction_edge": {"shift_eV": -0.223, "weight_kept_percent": 98, "on_the_dopant_percent": 7.8}, "valence_edge": {"shift_eV": -0.107, "weight_kept_percent": 97, "on_the_dopant_percent": 0.3}, "free_electrons": {"with_the_dopant": {"fermi_level_above_the_conduction_edge_eV": 1.695, "fermi_level_above_the_valence_edge_eV": 5.412, "optical_mass_in_electron_masses": 0.548, "unscreened_plasma_energy_eV": 2.55}, "undoped_in_a_uniform_background": {"gap_change_eV": -0.03, "fermi_level_above_the_conduction_edge_eV": 1.792, "optical_mass_in_electron_masses": 0.532, "unscreened_plasma_energy_eV": 2.59}, "undoped_with_rigid_bands": {"fermi_level_above_the_conduction_edge_eV": 1.784, "optical_mass_in_electron_masses": 0.533, "optical_mass_by_axis": {"across c": 0.521, "along c": 0.558}, "unscreened_plasma_energy_eV": 2.59, "states_at_the_fermi_level_per_eV_cm3": 3e+21}}, "band_at_the_fermi_surface": {"slope_over_the_undoped_band's": 0.97, "with_only_the_seven_nearest_put_down_to_the_array": 0.92, "with_the_array's_own_slowing": 0.85, "weight_kept_percent": 84, "on_the_dopant_percent": 16.0, "mostly_in_its_shell": "s", "on_the_replaced_atom_when_undoped_percent": 3.3}, "scattering_potential_for_electrons_eV_ang3": 85.0}, "agreement": "The methods agree on the number of free carriers. At the undoped lattice the gap narrows in HSE06, r²SCAN, TASK and LAK. Against the rigid bands', the optical mass changes by no more than 8% in HSE06, r²SCAN, TASK and LAK."}, "run_times": ["PBEsol relaxation of a doped cell in VASP, 6 runs (80 atoms): 218 to 881 s each on 8 vCPUs (AMD EPYC).", "r²SCAN relaxation of a doped cell in VASP, 2 runs (80 atoms): 1,895 to 4,876 s each on 32 vCPUs (AMD EPYC, Intel Xeon).", "r²SCAN relaxation of a doped cell in VASP (40 atoms): 518 s on 16 vCPUs (Intel Xeon).", "r²SCAN bands of the doped cell in VASP (40 atoms): 1,475 s on 16 vCPUs (Intel Xeon).", "r²SCAN stress of the doped cell in VASP (40 atoms): 893 s on 16 vCPUs (Intel Xeon).", "r²SCAN stress of the undoped cell in VASP (40 atoms): 767 s on 16 vCPUs (AMD EPYC).", "r²SCAN bands of the undoped cell in VASP (40 atoms): 551 s on 16 vCPUs (Intel Xeon).", "r²SCAN bands of the undoped cell with carriers in a uniform background in VASP (40 atoms): 601 s on 16 vCPUs (AMD EPYC).", "TASK bands of the doped cell in VASP (40 atoms): 990 s on 16 vCPUs (AMD EPYC).", "TASK bands of the undoped cell in VASP (40 atoms): 724 s on 16 vCPUs (AMD EPYC).", "TASK bands of the undoped cell with carriers in a uniform background in VASP (40 atoms): 618 s on 16 vCPUs (AMD EPYC).", "LAK bands of the doped cell in VASP (40 atoms): 868 s on 16 vCPUs (AMD EPYC).", "LAK bands of the undoped cell in VASP (40 atoms): 763 s on 16 vCPUs (AMD EPYC).", "LAK bands of the undoped cell with carriers in a uniform background in VASP (40 atoms): 635 s on 16 vCPUs (AMD EPYC).", "HSE06 bands of the doped cell in VASP (40 atoms): 6,319 s on 32 vCPUs (Intel Xeon).", "HSE06 bands of the undoped cell in VASP (40 atoms): 5,121 s on 32 vCPUs (AMD EPYC).", "HSE06 bands of the undoped cell with carriers in a uniform background in VASP (40 atoms): 4,682 s on 32 vCPUs (AMD EPYC)."]}